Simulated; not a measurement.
{"formula": "FeAsSe", "space_group": "P2_1/c", "property": "band gap", "method": {"name": "HSE06, without phonons or spin–orbit coupling, but for the values that name the coupling", "program": "dft", "known_error": "In our tests on eight compounds of Cr, Fe, Co or Ni without moments, HSE06's gap was always wider than the measured one, by 0.5 to 2.3 eV, about as much as it lay above plain r²SCAN's."}, "notes": ["If this gap lies between the filled and the empty d levels of Fe, HSE06 may overstate it, since in pyrite it sets such levels over 1 eV farther apart than GW does (Zhang and Jiang, 2021, Front. Chem. 9, 747972).", "HSE06's band edges were sought on its k-mesh, at points where the ground state's bands lie at or near their edges, and where its own levels pointed to a narrower gap. So a place that symmetry doesn't fix is usually taken from those bands, and is only rough.", "Coordinates of k are in the reciprocal axes of the conventional cell."], "structure": {"cell": {"a": 5.897, "b": 5.838, "c": 5.937, "beta": 112.9}, "sites": [["Fe", "4e", 0.2242, 0.0002, 0.2091], ["As", "4e", 0.3571, 0.6362, 0.123], ["Se", "4e", 0.1558, 0.1313, 0.8218]], "relaxed_in": "r²SCAN", "starting_structure": "a calculated one from the Materials Project"}, "values": {"band_gap_eV": 1.14, "gap_type": "indirect", "valence_top_at": "near k = (0.55, 0.09, −0.28)", "conduction_bottom_at": "Γ", "least_direct_gap_eV": 1.3, "least_direct_gap_at": "Γ", "band_gap_with_spin_orbit_eV": 1.14}, "measured": ["Measured: band gap 0.6 eV (Arrhenius slope of resistivity).", "Measured: band gap 0.6 eV (arsenopyrite type, ceramic, thermal gap, from data at 600-900 K, resistivity versus temperature)."], "ground_state": {"method": "r²SCAN", "program": "dft", "energy_above_hull_meV_per_atom": 82, "band_gap_eV": 0.56, "magnetic_order": "none"}, "notes_on_the_results": {"notes": ["Spin–orbit coupling doesn't change the gap in r²SCAN on this structure, and so is taken not to change HSE06's."]}, "run_times": {"this_property": ["HSE06 single point with band energies, 2 runs (12 atoms, 80 k-points): 26 s (bands at 1 k-point) and 42 s (bands at 4 k-points) on 16 vCPUs (AMD EPYC).", "r²SCAN+SOC single point with band energies (12 atoms, 72 k-points, with a search for the band edges over many further k-points): 16 s on 16 vCPUs (AMD EPYC).", "Together these used 22 vCPU-minutes.", "Of these, the runs added for a study of the band edges with spin–orbit coupling (methods run: r²SCAN+SOC) used 4.3 vCPU-minutes.", "A calculation may also rest on runs that weren't added for it."]}}